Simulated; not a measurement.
{"formula": "Nb2Ga3", "space_group": "P4/m", "property": "plasma frequency and Fermi velocity", "method": {"name": "r²SCAN", "program": "The DFT code and BoltzTraP2 26.3.1", "known_error": "In our tests on 28 metals, its plasma frequencies missed the measured ones by 13% in the median and were mostly too high, most of all in the magnets Fe and FeSn, at 1.7 and 2.6 times the measured."}, "notes": ["BoltzTraP2 interpolated the bands from 10396 irreducible k-points. The sums over the Fermi surface are at 300 K, without spin–orbit coupling. The plasma frequency is Drude's, unscreened. All electrons are taken to have one mean free path λ, which isn't calculated. Correlations that make electrons heavier are left out."], "caution": "The crystal's structure or ground state is in some doubt; see the notes after the results.", "values": {"plasma_frequency_eV": 3.24, "rms_fermi_velocity_1e5_m_per_s": 3.63, "resistivity_times_mean_free_path_1e-16_ohm_m2": 18.3, "lowest_plasma_frequency_eV": 3.17, "highest_plasma_frequency_eV": 3.39, "resistivity_times_mean_free_path_along_best_axis_1e-16_ohm_m2": 16.3, "resistivity_times_mean_free_path_along_worst_axis_1e-16_ohm_m2": 19.5}, "structure": {"cell": {"a": 6.386, "c": 3.98}, "sites": [["Nb", "4j", 0.1973, 0.3624, 0], ["Ga", "1a", 0, 0, 0], ["Ga", "1d", 0.5, 0.5, 0.5], ["Ga", "4k", 0.1024, 0.6763, 0.5]], "relaxed_in": "r²SCAN", "starting_structure": "a calculated one from the Alexandria database"}, "ground_state": {"method": "r²SCAN", "program": "dft", "energy_above_hull_meV_per_atom": 65, "magnetic_order": "none"}, "notes_on_the_results": {"notes": ["The plasma frequency is 3.17 eV in the ab plane and 3.39 along c, with a root mean square of 3.24. On their own k-mesh, these sums have 0.50 states per eV and atom at the Fermi level.", "The resistivity times λ is 19.5 × 10⁻¹⁶ Ω m² in the ab plane and 16.3 along c, with a harmonic mean of 18.3.", "The remaining notes are on the crystal's structure and ground state.", "Another structure of this formula, one from Alexandria in space group Fdd2, lies 25 meV per atom below the crystal."]}, "run_times": {"this_property": ["r²SCAN single point with band energies (10 atoms, 252 k-points, bands at 63 k-points): 20 s on 4 vCPUs (Intel Xeon).", "r²SCAN single point with band energies, 15 runs (10 atoms, 252 k-points): from 5 s (bands at 188 k-points) to 61 s (bands at 1,831 k-points) on 16 vCPUs, summing to 5.5 min.", "BoltzTraP2, band interpolation and Boltzmann transport, 4 runs (10 atoms, 5 bands): from 3 s (63 irreducible k-points) to 10 s (1,311 irreducible k-points) on 4 vCPUs (AMD EPYC), summing to 21 s.", "BoltzTraP2, band interpolation and Boltzmann transport, 2 runs (10 atoms, 5 bands): 51 s (3,663 irreducible k-points) and 7.1 min (10,396 irreducible k-points) on 32 vCPUs (AMD EPYC).", "Together these used 5.8 vCPU-hours."]}}